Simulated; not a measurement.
{"step": "As–F + H₂O → As–OH + HF, on a path that also includes another move of the atoms", "site": "a dangling bond on As, backed by one As, one Ga and one In", "place": "1.4 Å into the In₀.₅Ga₀.₅As from interface 2, the lower As-terminated (001) face of In₀.₅Ga₀.₅As under Al₂O₃", "stack": "Al₂O₃ on As-terminated In₀.₅Ga₀.₅As(001)", "model": "The clean cell has 247 atoms and is 11.8 × 11.7 Å in the plane. It repeats 20 Å of In₀.₅Ga₀.₅As and 12 Å of amorphous Al₂O₃, with no vacuum. The cell is a periodic stack of 20 Å of In₀.₅Ga₀.₅As(001), at its own r²SCAN lattice in the plane, and 12 Å of amorphous Al₂O₃, of about 3.2 g/cm³. The alloy is ordered, with In and Ga in alternate planes that are normal to the interface. The channel's two faces have 13 As–Al and 4 As–H bonds, and 4 As–As between their own atoms. The film has just enough oxygen to close every shell. The learned potentials NEP89 and PET-MAD melted the film and cooled it over about 110 ps, with restraints that kept the faces' chosen bonds, the layers and a small dipole, and kept it from crystallising. It was chosen from several such quenches for a clean gap and a weak field in the channel, in r²SCAN. r²SCAN made and undid 12 defects in it, to let it settle, and relaxed its atoms and its period. A real interface has many local structures, and this is only one model. Its faces' As was allowed to bond to the film's metal but not to O, which sets a large dipole. Seven As atoms there are threefold. In HSE06 the film's bands, and probably its defects' levels with them, lie 1.7 eV lower against the channel than on a cation-terminated (001) face, and the barrier for electrons is 1.1 eV in place of 2.8. Measured barriers are nearer the latter.", "method": "Plane-wave PAW DFT in our DFT code, with waves that fade out about a cutoff of 510 eV and end at 561, the one k-point (¼, ¼, ¼) and 0.01 eV of Gaussian smearing. A model of springs sketched routes for this step, with its possible partners and the sides from which they meet. PET-MAD and another learned potential followed those, and proposed 3 routes. The meta-GGA r²SCAN took a single point at each one's top, and relaxed the ends of each, with all atoms free in a fixed lattice. It ran a climbing-image nudged elastic band of five inner images on 2 of them, and the one with about the lowest top is given, with a preference for the named bonds and for low ends. The screened hybrid HSE06 then relaxed that route's ends and band again. The values in the double range-separated hybrid HISS are single points on HSE06's structures. The values in r²SCAN+rVV10 and the GGA RPBE are single points on r²SCAN's structures. The periodic images of each stage's fitted dipole are removed by this study's own model of layered dielectrics. Every functional's start, top and end were solved with a search for lower electronic states. This is one step at one site of one model, and another mechanism can be lower. The energies have no vibrations, tunnelling or temperature.", "known_errors": "Against 10 measured activation energies of H₂'s reaction with dangling bonds and of the H's loss, with zero-point terms, HSE06 was 0.35 eV off on average (16% of their size). That missed our marks, but beat predicting no change between like cases. The others' mean misses were: HISS 0.36 eV (17%), r²SCAN 0.39 eV (18%). At the Si and Ge of a channel, its barriers counted from H₂ in the gas were on average 0.33 eV too low (21%), and its energies to free an H atom 0.48 eV too high (18%). Some of the measured barriers count from H₂ dissolved in the oxide, which could move that first error by 0.1 eV (6%) either way. Those are all in Si, SiGe, SiC or SiO₂, and no other material's, passivant's or step's energy was checked. In 162 cases drawn at random, a wider search from another seed found a top over 0.1 eV lower in r²SCAN for 11, by up to 1.05 eV (65% of its barrier). In 124 cases, VASP's r²SCAN barrier on the same structures differed by 0.01 eV on average (0.9%). A site alone was relaxed once from the clean stack's structure, with no search for lower forms. ", "notes": ["In HSE06 the step between the relaxed ends differs from its name, as O131–H251 also forms.", "In HSE06 the program warned that an end may lie above its minimum, which would make the barrier from it too low.", "In HSE06 the path passes a well of at least 1.24 eV, so it is more than one step, and only one of its tops was climbed.", "In HSE06 the path dips at least 1.24 eV under its end on that side of the top, so the barrier from that dip is higher.", "In r²SCAN the end reacted as it relaxed, so it was relaxed again with As8–F248 and O249–H251 held apart, at about a learned potential's distance. It is no minimum, and energies that count from it depend on that distance.", "In r²SCAN the path passes a well of at least 1.25 eV, so it is more than one step, and only one of its tops was climbed.", "In r²SCAN the path dips at least 1.25 eV under its end on that side of the top, so the barrier from that dip is higher.", "The two paths differ in whether O131–H251 changes, so some of the functionals' spread may come from that.", "HSE06's end relaxed to another structure than r²SCAN's, with an atom over 0.7 Å away, so their reaction energies and the barriers from there can't be compared."], "conventions": "The reaction energy is the end's less the start's. Each is this route's own local minimum, with the reactants or the products side by side, and their lowest form can lie well under it. Atoms keep their numbers in the clean stack, but for added ones and the site's own H, which follow those, and z runs across the layers. Each near atom is given in one periodic image, so a bond may cross the cell's edge. An IAO charge is an atom's charge in our DFT code's intrinsic atomic orbitals.", "bonds_in_HSE06": {"broken": ["As8–F248", "Al144–O249", "O249–H251"], "formed": ["As8–O249", "O131–H251", "Al182–O249", "F248–H251"]}, "reaction_energy_eV": {"HSE06": 0.77, "HISS": 0.84, "r²SCAN": 1.12, "RPBE": 1.19}, "paths": {"HSE06": {"distance_along_it_angstrom": [0.0, 4.33, 7.36, 9.71, 13.76, 17.67, 22.28], "uncorrected_energy_eV": [0.0, 0.88, 1.28, 0.05, -0.49, 0.62, 0.76], "lengths_angstrom": {"As8–F248": [1.79, 1.78, 2.0, 3.47, 3.51, 3.7, 3.31], "As8–O249": [4.89, 3.01, 3.29, 3.13, 3.02, 1.87, 1.9], "O131–H251": [5.53, 5.45, 5.76, 5.1, 5.05, 3.88, 1.17], "Al144–O249": [1.99, 3.31, 3.48, 3.99, 5.07, 5.6, 5.96], "Al182–O249": [6.4, 4.45, 4.08, 3.46, 3.66, 3.11, 1.97], "F248–H251": [4.68, 3.29, 1.41, 1.61, 1.58, 1.17, 1.14], "O249–H251": [0.97, 0.98, 1.02, 0.99, 1.0, 1.1, 2.99]}}, "r²SCAN": {"distance_along_it_angstrom": [0.0, 3.9, 7.21, 10.76, 13.27, 17.74, 21.21], "uncorrected_energy_eV": [0.0, 1.25, 1.22, 0.02, -0.14, 1.01, 1.12], "lengths_angstrom": {"As8–F248": [1.8, 1.8, 2.12, 3.62, 3.46, 3.6, 3.38], "As8–O249": [4.88, 3.16, 3.32, 2.83, 2.99, 1.85, 2.0], "Al144–O249": [1.99, 3.26, 3.51, 4.68, 4.03, 5.56, 6.05], "Al182–O249": [6.4, 5.16, 4.04, 3.62, 3.5, 3.11, 2.02], "F248–H251": [4.73, 3.33, 1.36, 1.61, 1.59, 1.03, 0.94], "O249–H251": [0.97, 0.98, 1.05, 1.01, 1.0, 1.29, 2.1]}}}, "hydrogen's_vibrations_in_r²SCAN": {"moving_atoms_with_all_others_held": ["H251"], "harmonic_modes_per_cm": {"start": [480, 1101, 3531], "top": [535, 1092, 3332], "end": ["478i", 523, 3690]}, "note": "The top's unstable mode needs atoms that are held here, so it isn't among these, and the top's zero-point term keeps a mode too many.", "zero_point_energy_to_add_eV": {"barrier": {"H": -0.009, "D": -0.007}, "reverse_barrier": {"H": 0.046, "D": 0.033}, "reaction_energy": {"H": -0.056, "D": -0.039}}}, "electrons_in_HSE06": {"gap of In₀.₅Ga₀.₅As, eV": 0.52, "start": {"iao_charges": {"F248": -0.49, "O249": -0.66, "H250": 0.37, "H251": 0.4, "As8": 0.54}}, "top": {"iao_charges": {"F248": -0.54, "O249": -0.68, "H250": 0.38, "H251": 0.39, "As8": 0.36}}, "end": {"iao_charges": {"F248": -0.52, "O249": -0.71, "H250": 0.39, "H251": 0.4, "As8": 0.44}}}, "ends_in_HSE06": {"start": [{"atom": "F248", "bonds_angstrom": {"As8": 1.786}}, {"atom": "O249", "bonds_angstrom": {"H251": 0.968, "H250": 0.987, "Al144": 1.99}, "bond_angles_degrees": [109.3, 112.2, 119.3]}, {"atom": "H250", "bonds_angstrom": {"O249": 0.987}}, {"atom": "H251", "bonds_angstrom": {"O249": 0.968}}, {"atom": "As8", "bonds_angstrom": {"F248": 1.786, "As7": 2.485, "Ga14": 2.601, "In11": 2.675}, "bond_angles_degrees": [94.0, 100.5, 103.2, 117.3, 118.5, 119.3]}], "end": [{"atom": "F248", "bonds_angstrom": {"H251": 1.139}}, {"atom": "O249", "bonds_angstrom": {"H250": 0.998, "As8": 1.897, "Al182": 1.973}, "bond_angles_degrees": [100.7, 105.5, 152.5]}, {"atom": "H250", "bonds_angstrom": {"O249": 0.998}}, {"atom": "H251", "bonds_angstrom": {"F248": 1.139, "O131": 1.168}, "bond_angles_degrees": [169.9]}, {"atom": "As8", "bonds_angstrom": {"O249": 1.897, "As7": 2.546, "Ga14": 2.668, "In11": 2.718}, "bond_angles_degrees": [96.5, 98.7, 110.6, 112.8, 115.0, 120.1]}]}, "near_atoms_in_HSE06_angstrom": {"start": {"H251": [-2.53, 1.71, 0.68], "O249": [-3.44, 1.72, 0.38], "F248": [1.67, -0.24, 0.02], "H250": [-3.97, 1.08, 0.92], "Al233": [-0.6, 0.46, -2.2], "O241": [0.73, 1.57, -1.73], "As8": [0.81, -0.36, 1.58], "O167": [0.05, -1.12, -2.1], "As7": [-0.69, -2.29, 1.11], "Al111": [0.13, -2.69, -1.34], "O205": [-1.71, 1.65, -1.48], "Ga14": [-0.26, 1.78, 2.58], "Al147": [-0.33, 2.99, -1.26], "Al182": [2.29, 1.21, -2.41], "O156": [2.01, -2.82, -1.6], "As5": [-0.84, 3.82, 1.07], "O160": [-3.63, -0.44, -1.58], "O136": [2.83, -0.33, -3.17], "In15": [-3.04, -1.38, 2.43], "Al144": [-3.58, 1.67, -1.61], "In11": [2.88, -1.5, 2.84], "O159": [3.95, 1.54, -2.02], "As1": [3.96, 2.45, 1.09], "Al218": [-5.29, -0.32, -0.85], "Al118": [3.44, -3.83, -1.1], "Al115": [-2.67, 4.56, -0.72], "As3": [3.67, -3.54, 1.33], "O127": [-3.89, 3.55, -1.51], "As4": [-5.37, -0.7, 1.5], "Al124": [4.67, -0.01, -3.05], "O197": [-5.43, 1.43, -1.3], "O131": [5.27, -1.16, -1.74], "Ga10": [5.64, 1.43, 2.49], "Al240": [5.68, -2.59, -2.94], "O231": [5.22, -4.3, -1.7]}, "top, those over 0.1 Å from the start": {"H251": [0.0, 0.0, 0.0], "O249": [-0.97, 0.07, -0.3], "F248": [1.39, -0.06, 0.18], "H250": [-1.45, -0.69, 0.07], "Al233": [-0.65, 0.44, -2.11], "As8": [1.19, -0.8, 2.03], "O167": [0.29, -1.16, -2.3], "As7": [-0.55, -2.46, 1.24], "O205": [-1.78, 1.91, -1.73], "Ga14": [-0.14, 1.46, 2.77], "Al182": [2.31, 1.33, -2.36], "As5": [-0.81, 3.6, 1.12], "O160": [-3.53, -0.38, -1.62], "O136": [2.82, -0.24, -3.12], "In15": [-3.04, -1.48, 2.54], "Al144": [-3.54, 1.83, -1.84], "In11": [3.82, -1.43, 2.21], "As1": [4.05, 2.4, 1.14], "Al218": [-5.17, -0.21, -0.84], "Al118": [3.52, -3.7, -1.47], "Al115": [-2.67, 4.66, -0.68], "As3": [3.77, -3.8, 1.11], "O127": [-3.85, 3.65, -1.53], "As4": [-5.3, -0.58, 1.49], "O197": [-5.26, 1.55, -1.2], "O131": [5.39, -1.05, -1.74], "Ga10": [5.76, 1.51, 2.6], "O231": [5.31, -4.34, -1.73]}, "end, those over 0.1 Å from the start": {"H251": [4.62, -1.08, -0.71], "O249": [1.92, 0.15, -0.34], "F248": [4.03, -0.87, 0.24], "H250": [2.81, -0.24, -0.1], "Al233": [-0.79, 0.5, -2.14], "O241": [0.52, 1.65, -1.78], "As8": [0.96, -0.15, 1.27], "O167": [-0.07, -1.05, -2.04], "As7": [-0.55, -2.19, 1.05], "O205": [-1.91, 1.67, -1.36], "Ga14": [-0.23, 1.88, 2.53], "Al147": [-0.43, 3.04, -1.21], "Al182": [2.19, 1.05, -2.07], "O160": [-3.6, -0.42, -1.69], "O136": [2.82, -0.39, -3.07], "In15": [-2.83, -1.24, 2.36], "Al144": [-3.63, 1.76, -1.8], "In11": [2.93, -1.38, 2.7], "O159": [3.95, 1.48, -1.93], "As1": [4.06, 2.54, 1.15], "Al218": [-5.13, -0.25, -0.79], "Al118": [3.36, -3.89, -1.0], "As4": [-5.16, -0.6, 1.53], "O197": [-5.36, 1.48, -1.24], "O131": [5.31, -1.11, -1.65], "Ga10": [5.8, 1.51, 2.47]}}, "other_routes_in_r²SCAN": ["Its top lies 0.43 eV under the given one's, and in it As1–H251 also forms and F248–H251 doesn't change as named."], "run_times": ["r²SCAN relaxation in our DFT code (247 atoms): 162 s on 16 vCPUs (AMD EPYC).", "r²SCAN single point with a search for lower states in our DFT code, 4 runs (247 to 250 atoms): 108 to 542 s each on 32 vCPUs (AMD EPYC, Intel Xeon).", "sketches of the reaction's routes from a model of springs: 6 s on 2 vCPUs (Intel Xeon).", "searches for saddles and their ends with a learned potential, and not DFT (250 atoms): 118 s on one shared H100.", "r²SCAN single point in our DFT code, 3 runs (250 atoms): 74 to 313 s each on 16 vCPUs (AMD EPYC, Intel Xeon).", "r²SCAN relaxation of a reaction's end in our DFT code, 9 runs (250 atoms): 206 to 1,094 s each on 16 vCPUs (AMD EPYC, Intel Xeon, Intel Xeon 6975P-C).", "search of the reaction's routes with the learned potential PET-MAD (250 atoms): 773 s on 16 vCPUs (AMD EPYC).", "r²SCAN elastic band in our DFT code, 2 runs (250 atoms): 2,998 to 3,046 s each on 32 vCPUs (Intel Xeon).", "r²SCAN single point with a search for lower states in our DFT code, 2 runs (247 to 250 atoms): 20 s each on one H100.", "r²SCAN relaxation of a reaction's end in our DFT code (247 atoms): 20 s on one H100.", "HSE06 relaxation in our DFT code (247 atoms): 280 s on 32 vCPUs (AMD EPYC).", "HSE06 single point with a search for lower states in our DFT code (247 atoms): 54 s on one H200.", "HSE06 relaxation of a reaction's end in our DFT code, 3 runs (247 to 250 atoms): 22 to 34 s each on one H100.", "HSE06 elastic band in our DFT code (250 atoms): 325 s on one H100.", "HSE06 single point with a search for lower states in our DFT code, 5 runs (247 to 250 atoms): 55 to 77 s each on one H100.", "HISS single point with a search for lower states in our DFT code, 5 runs (247 to 250 atoms): 70 to 109 s each on one H100.", "HISS single point with a search for lower states in our DFT code (247 atoms): 81 s on one H200.", "RPBE single point with a search for lower states in our DFT code, 4 runs (247 to 250 atoms): 78 to 358 s each on 32 vCPUs (AMD EPYC, Intel Xeon).", "RPBE single point with a search for lower states in our DFT code, 2 runs (247 to 250 atoms): 14 to 18 s each on one H100.", "r²SCAN+rVV10 single point with a search for lower states in our DFT code, 4 runs (247 to 250 atoms): 88 to 307 s each on 32 vCPUs (AMD EPYC, Intel Xeon).", "r²SCAN+rVV10 single point with a search for lower states in our DFT code, 2 runs (247 to 250 atoms): 18 to 25 s each on one H100.", "r²SCAN displacements of hydrogen in our DFT code, 3 runs (250 atoms): 623 to 794 s each on 16 vCPUs (Intel Xeon)."]}